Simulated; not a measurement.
{"formula": "Ti2O3F", "space_group": "Pmn2_1", "property": "orbital make-up of the electronic states", "method": {"name": "r²SCAN+U (U = 1.4 eV on Ti), with Löwdin's projections of the states", "program": "our DFT code", "known_error": "In our tests on eleven compounds of Cr to Ni, VASP's U, which acts on other orbitals than our DFT code's, gave the d states 1 to 9 points more of the valence edge, in one made the lowest empty state another band's, and moved the d states' centre up by up to 0.4 eV and the anion's p down by up to 0.6 in the five where those were compared, while another choice of orbitals often changes a share by 10 to 60% of itself."}, "notes": ["Our DFT code projects the states on free atoms' orbitals, made orthogonal by Löwdin's method, and our own script averages over energy, so counts and shares are approximate.", "A shell's centre is the mean energy of the middle 80% of its filled states, over all its element's atoms, and its marks are the means around their 10% and 90% points. Its count includes its share of the bonds, so a formally empty shell has one too.", "What a shell has below the lowest energy that is counted, as in the 2s bands of N, O and F, is left out, so its count can be short.", "Energies are from the Fermi level, and states are counted down to −12 eV. A shell may have gaps between its marks, so its centre is a mean and needn't be a level. Weight in a distant band can pull a mark far out, and the centre too.", "The U lowers the filled states of the shell that it acts on and raises the empty ones, so these figures depend on its size.", "Densities of states are of both spins, and are converged to about 5%, except beside narrow peaks and in dips. Those at the Fermi level are averaged over about 0.1 eV, so beside a steep edge they take in its tail.", "The rest of the states lies in shells that aren't named, such as most elements' outer s, or in no orbital, as between the atoms. Most metals' empty p shells aren't projected on, so their neighbours' counts and shares take in part of that weight.", "The remaining notes are on the crystal's structure and ground state.", "r²SCAN+U can choose the wrong magnetic order, or give one to a crystal that really has none.", "A U can give moments to a compound with one d electron that really has none, as it does the metal SrVO₃, and VO₂, whose ions really pair."], "caution": "The crystal's structure or ground state is in some doubt; see the notes after the results.", "values": {"filled_shells": {"Ti 3d": {"electrons_per_atom": 2.0, "centre_eV": -5.04, "lower_mark_eV": -7.7, "upper_mark_eV": -0.3}, "O 2p": {"electrons_per_atom": 4.9, "centre_eV": -5.26, "lower_mark_eV": -7.1, "upper_mark_eV": -3.7}, "F 2p": {"electrons_per_atom": 5.6, "centre_eV": -7.36, "lower_mark_eV": -8.4, "upper_mark_eV": -5.4}}, "states_at_the_fermi_level_per_eV_per_atom": 0.24, "mean_states_per_eV_per_atom_in_ranges_from_the_fermi_level": {"−1.5 to 0 eV": 0.11, "−0.3 to 0 eV": 0.25, "0 to 0.3 eV": 0.28, "0 to 1.5 eV": 0.61}, "shares_at_the_fermi_level_percent": {"Ti 3d": 88, "O 2p": 8, "F 2p": 2, "the rest": 2}, "states_at_the_fermi_level_per_eV_per_atom_of_its_element": {"Ti 3d": 0.63, "O 2p": 0.039, "F 2p": 0.024}}, "structure": {"cell": {"a": 2.98, "b": 9.37, "c": 4.715}, "sites": [["Ti", "2a", 0, 0.1152, 0], ["Ti", "2a", 0, 0.6148, 0.0655], ["O", "2a", 0, 0.482, 0.7513], ["O", "2a", 0, 0.7767, 0.3349], ["O", "2a", 0, 0.9709, 0.7276], ["F", "2a", 0, 0.2726, 0.3399]], "relaxed_in": "r²SCAN+U (U = 1.4 eV on Ti)", "starting_structure": "a calculated one, made by putting other elements into a structure from the Materials Project or the Crystallography Open Database and relaxing it with the learned potential PET-OMat"}, "ground_state": {"method": "r²SCAN+U", "program": "our DFT code", "energy_above_hull_meV_per_atom": 25, "magnetic_order": "ferromagnetic"}, "notes_on_the_results": {"notes": ["Within 1.5 eV of the Fermi level the density of states, per eV and atom and averaged over about 0.1 eV, is highest (1.00) at +1.40 eV. Unaveraged, it is under 0.002, as in a gap or a very light band, from about −2.88 to −0.88 eV.", "The remaining notes are on the crystal's structure and ground state.", "The electrons with a U may settle in several states, and this is the lowest that a search found in this cell.", "The crystal comes out as a metal with its U, which suits insulators: a U favours moments, and an order of charges or orbitals that would open a gap can be missed."]}, "run_times": {"this_property": ["Our DFT code, r²SCAN+U single point with density of states (12 atoms, 384 k-points, 2,156-point k-mesh for the density of states, spin-polarised): 75 s on 16 vCPUs (AMD EPYC)."]}}